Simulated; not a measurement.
{"formula": "FrVCl3", "space_group": "P6_3/mmc", "property": "magnetic ground state among collinear orders", "method": {"name": "r²SCAN+U+rVV10 (U = 1 eV on V)", "program": "dft", "known_error": "On oxides and halides with a U in our tests, it told rightly whether a magnet has a net moment or is an antiferromagnet in 158 of 184, missed measured ordered moments by 0.3 μB on average, and gave an order to 10 of 11 that really have none."}, "notes": ["The moments are spins alone, and a site's is that within a sphere whose radius is about 0.4 of its atom's shortest bond.", "The values with spin–orbit coupling rest on a further run, with no atom moved and the spins started along c. All the others leave it out.", "Nearly all the compounds of Fr from which the hull is built are copies of like elements' compounds, so a missing competing phase is likelier than usual.", "In our tests on five chlorides and bromides, the gap in r²SCAN with a U was up to 1.5 eV too narrow."], "caution": "Some of these results are doubtful; see the notes after them.", "values": {"magnetic_order": "antiferromagnetic", "kind_of_order_is_decided_in_this_method": true, "net_moment_μB_per_formula_unit": 0.0, "site_moments_μB": {"V": [2.44, -2.44]}, "with_spin_orbit": {"sizes_of_spin_moments_μB": {"V": 2.44}}, "without_it_on_the_same_k_points": {"sizes_of_spin_moments_μB": {"V": 2.44}}, "list_of_orders": [{"order": "the ground state's order (spins opposed in all of the V–V pairs at 3.09 Å and 2/3 at 7.26 Å)", "energy_meV_per_magnetic_atom": -103}, {"order": "spins opposed in all of the V–V pairs at 3.09 Å and none at 7.26 Å", "energy_meV_per_magnetic_atom": -103}, {"order": "spins opposed in half of the V–V pairs at 3.09 Å and 2/3 at 7.26 Å", "energy_meV_per_magnetic_atom": -54}, {"order": "spins opposed in half of the V–V pairs at 3.09 Å and none at 7.26 Å", "energy_meV_per_magnetic_atom": -54}, {"order": "parallel spins", "energy_meV_per_magnetic_atom": 0}]}, "structure": {"cell": {"a": 7.288, "c": 6.029}, "sites": [["Fr", "2c", "1/3", "2/3", 0.25], ["V", "2a", 0, 0, 0], ["Cl", "6h", 0.8428, 0.6856, 0.25]], "relaxed_in": "r²SCAN+U+rVV10 (U = 1 eV on V)", "starting_structure": "a guess, made by putting other elements into another crystal's structure, with its cell estimated from like compounds, by learned potentials and a fit to DFT's volumes"}, "ground_state": {"method": "r²SCAN+U+rVV10", "program": "dft", "energy_above_hull_meV_per_atom": 0}, "notes_on_the_results": {"notes": ["By their coarse meshes of k-points, the list's energies can be several meV off.", "Spins are opposed in all of the V–V pairs at 3.01 Å. The spins form alternating (102) layers, 2.7 Å apart.", "This is the lowest state found from seven collinear starts. The list's distances and energies, per V, are from rougher runs with fewer k-points, on the structure relaxed from parallel spins. With the two compared states relaxed and with the full k-points, this state lies 116 meV per V below parallel spins. The list leaves out further states, from −0.3 up."]}}